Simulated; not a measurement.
{"formula": "EuYAl6(BO3)8", "space_group": "C2", "property": "magnetic ground state among collinear orders", "method": {"name": "r²SCAN", "program": "dft", "known_error": "On compounds whose moments are Eu's in our tests, it told rightly whether a magnet has a net moment or is an antiferromagnet in 40 of 65, gave a net moment to 25 of the 51 antiferromagnets, and gave moments to all 6 that have no magnetic order. Its competing phases and elements may have used any of our builds. Put on one zero, their energies agreed within 0.13 meV per atom in nine of ten, but about one magnetic run in fifty ended in another state."}, "notes": ["The moments are spins alone, and a site's is that within a sphere whose radius is about 0.4 of its atom's shortest bond.", "r²SCAN puts Eu's filled 4f levels too high, which narrows the gap of a compound of divalent Eu or closes it, and its volume can be 5% too small. It also binds trivalent Eu too weakly, by about 0.6 eV for each Eu atom beyond its usual error, in our test against measurement.", "Beside the open 4f shell of trivalent Ce, Eu or Yb, the gap in r²SCAN usually opens at the 4f levels, and was 4 to 8 times too narrow in our tests on five oxides."], "caution": "Some of these results are doubtful; see the notes after them.", "structure": {"cell": {"a": 7.258, "b": 9.258, "c": 11.046, "beta": 102.78}, "sites": [["Eu", "2a", 0, -0.0111, 0], ["Y", "2b", 0, 0.4965, 0.5], ["Al", "2a", 0, 0.5602, 0], ["Al", "2b", 0, 0.0563, 0.5], ["Al", "4c", 0.0563, 0.2225, 0.2773], ["Al", "4c", 0.0552, 0.7222, 0.7755], ["B", "4c", 0.1899, 0.28, 0.9709], ["B", "4c", 0.1921, 0.7777, 0.4721], ["B", "4c", 0.2503, 0.0018, 0.75], ["B", "4c", 0.2475, 0.4432, 0.7477], ["O", "4c", 0.0606, 0.6984, 0.3912], ["O", "4c", 0.0617, 0.2006, 0.8893], ["O", "4c", 0.0859, 0.3768, 0.6857], ["O", "4c", 0.0942, 0.8724, 0.193], ["O", "4c", 0.1018, 0.0759, 0.6758], ["O", "4c", 0.1013, 0.5762, 0.1758], ["O", "4c", 0.1581, 0.2052, 0.4543], ["O", "4c", 0.1557, 0.7116, 0.9551], ["O", "4c", 0.1818, 0.4268, 0.9829], ["O", "4c", 0.1874, 0.9245, 0.4846], ["O", "4c", 0.2503, 0.0921, 0.2493], ["O", "4c", 0.2496, 0.8524, 0.7502]], "relaxed_in": "r²SCAN", "starting_structure": "a calculated one from the Materials Project"}, "values": {"magnetic_order": "ferromagnetic", "kind_of_order_is_decided_in_this_method": false, "net_moment_μB_per_formula_unit": 6.0, "magnetisation_T": 0.19, "site_moments_μB": {"Eu": 5.98}, "list_of_orders": [{"order": "parallel spins", "energy_meV_per_magnetic_atom": 0}, {"order": "spins opposed in none of the Eu–Eu pairs at 5.88 Å and all at 11.05 Å", "energy_meV_per_magnetic_atom": 0.0}, {"order": "spins opposed in half of the Eu–Eu pairs at 5.88 Å and all at 11.05 Å", "energy_meV_per_magnetic_atom": 1.0}, {"order": "spins opposed in half of the Eu–Eu pairs at 5.88 Å and none at 11.05 Å", "energy_meV_per_magnetic_atom": 1.0}, {"order": "spins opposed in all of the Eu–Eu pairs at 5.88 Å and none at 11.05 Å", "energy_meV_per_magnetic_atom": 2.0}]}, "ground_state": {"method": "r²SCAN", "program": "dft", "energy_above_hull_meV_per_atom": 0}, "notes_on_the_results": {"notes": ["By their coarse meshes of k-points, the list's energies can be several meV off.", "Its Eu has a moment of about 6 μB, which marks it as trivalent, or nearly so. The real trivalent ion has no moment in its ground state, since its orbital moment, which is left out here, cancels its spin. r²SCAN also puts its one empty majority-spin 4f level at or just above the Fermi level, which closes any real gap or makes it far too narrow.", "The magnetic order is undecided, since the lowest states are too close to rank with confidence. One of them has opposed spins and no net moment, and the values are for another.", "This is the lowest state found from six collinear starts. The list's distances and energies, per Eu, are from rougher runs with fewer k-points, on the structure relaxed from parallel spins. With the full k-points, and relaxed only where that promised a gain, the best other state lies within 0.1 meV per Eu of it. The list leaves out further states, from +2.0 up."]}}